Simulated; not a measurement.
{"formula": "CaAg2Se2", "space_group": "P-3m1", "property": "phonon spectrum", "method": {"name": "harmonic phonons by finite displacements in r²SCAN", "program": "The DFT code for the forces and phonopy 4.13 for the interpolation, with our own scripts for the force constants and sums", "known_error": "In our tests of r²SCAN on insulators without moments, the highest optical frequency at Γ, without any longitudinal shift, was typically 1.3% from the measured one (91 crystals) and the entropy at 298 K 1.2% (62), with nine in ten within about 6 and 4%, but one soft polar mode was 30% too low."}, "notes": ["The force constants are from frozen waves at 8 distinct wavevectors, on a superlattice that is at least 14 Å across.", "The LO–TO splitting is from Born charges and ε∞ found by perturbation theory with r²SCAN.", "The optical frequencies at Γ are without the shift of the longitudinal modes.", "The sums over the modes are given whether or not the crystal survives to each temperature, and leave out anharmonicity and thermal expansion.", "An instability between the calculated wavevectors could be missed, as could a weak one to a uniform strain.", "The Debye temperature is that of a Debye spectrum with the same mean frequency, and can lie far from the usual one, which rests on the sound waves.", "The dispersion's lines are in the reciprocal axes of the conventional cell, and run from Γ up to the wave that doubles the primitive cell. A point with * is interpolated, which is least sure for the lowest branches, and can make a real mode imaginary. At ζ = 0 the longitudinal modes have their shift for that direction.", "The remaining notes are on the crystal's structure and ground state.", "r²SCAN puts Cu's and Ag's filled d levels too high, so such a compound's gap is typically 0.6 to 1.1 eV too narrow, and can close."], "values": {"has_imaginary_modes": false, "highest_frequency_cm-1": 234, "optical_frequencies_at_gamma_cm-1": [67, 67, 73, 73, 80, 113, 127, 127, 166, 166, 168, 191], "highest_longitudinal_frequency_at_gamma_cm-1": 232, "frequencies_at_zone_boundary_cm-1": {"L": [34, 44, 57, 64, 67, 73, 97, 114, 138, 146, 147, 162, 169, 173, 196], "M": [39, 49, 54, 57, 65, 77, 113, 114, 120, 146, 149, 162, 172, 174, 205], "A": [41, 41, 42, 42, 63, 78, 101, 101, 108, 108, 121, 161, 170, 170, 234]}, "dispersion_cm-1": {"(ζ, 0, 0)": {"ζ = 0": [0, 0, 0, 67, 67, 73, 80, 82, 113, 127, 127, 166, 168, 191, 218], "ζ = 1/8*": [21, 23, 40, 63, 64, 77, 80, 90, 118, 128, 132, 167, 167, 183, 217], "ζ = 1/4": [33, 43, 55, 60, 61, 73, 92, 113, 127, 128, 140, 164, 169, 169, 214], "ζ = 3/8*": [38, 48, 56, 58, 68, 68, 106, 122, 125, 139, 143, 161, 170, 172, 209], "ζ = 1/2": [39, 49, 54, 57, 65, 77, 113, 114, 120, 146, 149, 162, 172, 174, 205]}, "(ζ, ζ, 0)": {"ζ = 0": [0, 0, 0, 67, 67, 73, 80, 82, 113, 127, 127, 166, 168, 191, 218], "ζ = 1/6*": [35, 46, 55, 60, 66, 72, 96, 121, 124, 135, 137, 163, 167, 175, 209], "ζ = 1/4": [39, 46, 56, 65, 70, 71, 110, 120, 141, 143, 148, 159, 164, 180, 195], "ζ = 1/3*": [38, 52, 52, 68, 68, 71, 105, 140, 140, 151, 151, 159, 160, 183, 183], "ζ = 1/2": [39, 49, 54, 57, 65, 77, 113, 114, 120, 146, 149, 162, 172, 174, 205]}, "(0, 0, ζ)": {"ζ = 0": [0, 0, 0, 67, 67, 73, 73, 80, 127, 127, 127, 166, 166, 168, 232], "ζ = 1/8*": [12, 12, 22, 62, 62, 78, 78, 80, 125, 125, 126, 167, 167, 167, 233], "ζ = 1/4*": [23, 23, 42, 56, 56, 79, 86, 86, 121, 121, 125, 164, 168, 168, 233], "ζ = 3/8*": [33, 33, 49, 49, 57, 79, 95, 95, 114, 114, 122, 162, 169, 169, 234], "ζ = 1/2": [41, 41, 42, 42, 63, 78, 101, 101, 108, 108, 121, 161, 170, 170, 234]}}, "density_of_states": {"bin_width_cm-1": 20, "percent_of_modes": [0, 7, 14, 19, 3, 9, 13, 12, 14, 6, 3, 0]}, "mean_frequency_cm-1": 111, "mean_frequency_by_element_cm-1": {"Ag": 69, "Ca": 158, "Se": 130}, "debye_temperature_of_the_mean_frequency_K": 213, "widest_gap_cm-1": 0, "zero_point_energy_meV_per_atom": 20.7, "vibrational_free_energy_meV_per_atom": {"50 K": 19, "100 K": 12, "200 K": -17, "298 K": -57, "600 K": -225, "1000 K": -507}, "vibrational_entropy_J_per_K_mol_atoms": {"50 K": 8.1, "100 K": 19.4, "200 K": 34.6, "298 K": 44.1, "600 K": 61.3, "1000 K": 74.0}, "isochoric_heat_capacity_J_per_K_mol_atoms": {"50 K": 12.3, "100 K": 19.8, "200 K": 23.4, "298 K": 24.2, "600 K": 24.8, "1000 K": 24.9}, "isochoric_specific_heat_at_298_K_J_per_g_K": 0.293, "mean_on_site_force_constant_N_per_m": {"Ag": 37, "Ca": 63, "Se": 86}, "rms_displacement_along_one_axis_at_298_K_Å": {"Ag": 0.15, "Ca": 0.112, "Se": 0.104}, "rms_displacement_along_one_axis_at_0_K_Å": {"Ag": 0.052, "Ca": 0.055, "Se": 0.044}, "rms_displacement_by_axis_at_298_K_Å": {"Ag": {"c": 0.143, "perpendicular to c": 0.154}, "Ca": {"c": 0.116, "perpendicular to c": 0.11}, "Se": {"c": 0.101, "perpendicular to c": 0.105}}}, "structure": {"cell": {"a": 4.332, "c": 7.12}, "sites": [["Ag", "2d", "1/3", "2/3", 0.3885], ["Ca", "1a", 0, 0, 0], ["Se", "2d", "1/3", "2/3", 0.7746]], "relaxed_in": "r²SCAN", "starting_structure": "a calculated one, made by putting other elements into a structure from the Materials Project or the Crystallography Open Database and relaxing it with the learned potential PET-OMat"}, "ground_state": {"method": "r²SCAN", "program": "dft", "energy_above_hull_meV_per_atom": 14, "magnetic_order": "none"}, "notes_on_the_results": {"notes": ["The zone's boundary is listed only where a wave doubles the cell. The softest mode there has 83% of its kinetic energy on Ag and 15% on Se, and moves the atoms mostly perpendicular to c. Ag moves furthest.", "The spectrum has no gap wider than 6 cm⁻¹."]}, "run_times": {"this_property": ["r²SCAN single point, 7 runs (5 atoms, 288 k-points): 10 to 26 s each on 4 vCPUs (AMD EPYC), summing to 2.5 min.", "r²SCAN single point, 33 runs: from 14 s (10 atoms, 144 k-points) to 45 s (20 atoms, 72 k-points) on 16 vCPUs, summing to 14 min.", "r²SCAN DFPT permittivity and Born charges with their ground state (5 atoms, 240 k-points, 756-point k-mesh for the density and further k-points of its own for the field's response): 28 s on 16 vCPUs (AMD EPYC).", "phonopy, phonon spectrum and thermal properties from given force constants (5 atoms): 2 s on 4 vCPUs (AMD EPYC).", "phonopy, phonon density of states from given force constants (5 atoms): 2 s on 4 vCPUs (AMD EPYC).", "phonopy, phonon dispersion from given force constants (5 atoms): 1 s on 4 vCPUs (AMD EPYC).", "Together these used 4.0 vCPU-hours."]}}